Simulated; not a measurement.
{"formula": "AgInSn", "space_group": "Cm", "property": "band gap", "method": {"name": "HSE06, without phonons or spin–orbit coupling", "program": "dft", "known_error": "In our tests HSE06 closed several narrow gaps, of up to 0.3 eV, and an optical one of 0.75 eV. A zero can also be false where the real crystal has a lower symmetry."}, "notes": ["The remaining notes are on the crystal's structure and ground state.", "r²SCAN puts grey tin, the reference for Sn, about 0.1 eV per atom too far below white tin, the metal (against the real difference in Mehl et al., arXiv:2010.07168). So a metal's formation energy can be about 0.1 eV too high for each Sn atom, as our fit to measured intermetallics also finds, with a wide scatter. That changes its energy above the hull only where elemental Sn is a competing phase."], "values": {"band_gap_eV": 0.0, "band_gap_with_spin_orbit_eV": null}, "structure": {"cell": {"a": 9.703, "b": 4.414, "c": 7.994, "beta": 122.31}, "sites": [["Ag", "2a", 0, 0, 0], ["Ag", "2a", 0.2996, 0, 0.3663], ["In", "2a", 0.3143, 0, 0.7465], ["In", "2a", 0.7341, 0, 0.0515], ["Sn", "2a", 0.5568, 0, 0.2847], ["Sn", "2a", 0.9699, 0, 0.6209]], "relaxed_in": "r²SCAN", "starting_structure": "a calculated one from the Alexandria database"}, "ground_state": {"method": "r²SCAN", "program": "dft", "energy_above_hull_meV_per_atom": 89, "band_gap_eV": 0.0, "band_gap_with_spin_orbit_eV": 0.0, "magnetic_order": "none"}, "notes_on_the_results": {"notes": ["HSE06 with spin–orbit coupling wasn't run, since so plain a metal would have no gap with it either.", "The remaining notes are on the crystal's structure and ground state.", "The crystal's relaxation began in space group P1 with 6 atoms in the primitive cell, and ended within 0.03 Å of the higher symmetry of space group Cm."]}, "run_times": {"this_property": ["HSE06 single point with band energies (6 atoms, 108 k-points, bands at 12 k-points): 69 s on 16 vCPUs (Intel Xeon)."]}}